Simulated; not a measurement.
{"formula": "BaCa2Sb2", "space_group": "P-3m1", "property": "Seebeck coefficient against doping and temperature", "of": {"carriers": "electrons"}, "method": {"name": "Boltzmann equation at a constant relaxation time, on r²SCAN's bands with spin–orbit coupling and without rVV10", "program": "The DFT code and BoltzTraP2 26.3.1", "known_error": "In our only tests with gaps over 1 eV in r²SCAN, on three oxides and TiCoSb, whose gaps reach 2.2 eV, it fell short of all 14 measured coefficients, typically by a third. Our checks add no k-points between the lines that a note describes, so a value can occasionally be off by several times what they show, above all where many bands cross near an edge, as in a supercell."}, "notes": ["Each mass is that of one parabolic band with as many electrons and the same conductivity or Seebeck coefficient.", "The values without an axis are for grains of all orientations side by side.", "While one sign of carrier conducts, the coefficient depends on how the relaxation time changes with energy, and not on its length. The second set of values has scattering in proportion to the density of states, which in doped crystals missed measurements by more, nearly always falling short, and sometimes had the wrong sign.", "The highest power factor is sought among the dopings of 10¹⁷ to 10²¹ per cm³ that give the coefficient the carriers' own sign, and leave the Fermi level within 0.5 eV of the gap.", "Doping only moves the Fermi level in the static crystal's bands, which is crude at 10²¹ per cm³. Phonon drag and polarons are left out, and whether the crystal can be so doped or so heated isn't calculated.", "The remaining notes are on the crystal's structure and ground state.", "The gap in r²SCAN+rVV10 is typically 20 to 30% too narrow, by our tests."], "structure": {"cell": {"a": 5.167, "c": 8.324}, "sites": [["Ba", "1a", 0, 0, 0], ["Ca", "2d", "1/3", "2/3", 0.3628], ["Sb", "2d", "1/3", "2/3", 0.7496]], "relaxed_in": "r²SCAN+rVV10", "starting_structure": "a calculated one, made by putting other elements into a structure from the Materials Project or the Crystallography Open Database and relaxing it with the learned potential PET-OMat"}, "values": {"net_doping_per_cm3": [1e+18, 1e+19, 1e+20, 1e+21], "seebeck_coefficient_microvolt_per_K": {"300 K": [-530, -334, -152, -40], "600 K": [-621, -423, -231, -77], "900 K": [-672, -474, -279, -106]}, "seebeck_coefficient_with_scattering_by_density_of_states_microvolt_per_K": {"300 K": [-483, -288, -112, -18], "600 K": [-570, -372, -183, -38], "900 K": [-619, -421, -227, -58]}, "seebeck_coefficient_by_axis_microvolt_per_K": {"a": {"300 K": [-529, -333, -151, -40], "600 K": [-619, -421, -229, -76], "900 K": [-670, -473, -278, -105]}, "c": {"300 K": [-533, -337, -155, -43], "600 K": [-626, -428, -236, -80], "900 K": [-676, -479, -284, -107]}}, "conductivity_over_relaxation_time_1e18_per_ohm_m_s": {"300 K": [0.049, 0.49, 4.8, 40], "600 K": [0.046, 0.46, 4.5, 38], "900 K": [0.042, 0.42, 4.2, 36]}, "conductivity_over_relaxation_time_by_axis_1e18_per_ohm_m_s": {"a": {"300 K": [0.059, 0.59, 5.7, 47], "600 K": [0.054, 0.54, 5.3, 45], "900 K": [0.05, 0.5, 4.9, 42]}, "c": {"300 K": [0.03, 0.3, 2.9, 27], "600 K": [0.029, 0.29, 2.9, 26], "900 K": [0.027, 0.27, 2.7, 24]}}, "undoped_seebeck_coefficient_microvolt_per_K": {"600 K": -679, "900 K": -573}, "undoped_seebeck_coefficient_with_scattering_by_density_of_states_microvolt_per_K": {"600 K": -716, "900 K": -654}, "undoped_seebeck_coefficient_by_axis_microvolt_per_K": {"a": {"600 K": -874, "900 K": -636}, "c": {"600 K": -177, "900 K": -379}}, "undoped_conductivity_over_relaxation_time_1e18_per_ohm_m_s": {"600 K": 9.6e-06, "900 K": 0.0018}, "undoped_conductivity_over_relaxation_time_by_axis_1e18_per_ohm_m_s": {"a": {"600 K": 1e-05, "900 K": 0.0021}, "c": {"600 K": 8e-06, "900 K": 0.0014}}, "undoped_carriers_of_each_sign_per_cm3": {"600 K": 160000000000000.0, "900 K": 3.5e+16}, "fermi_level_above_the_conduction_band_bottom_eV": {"300 K": [-0.09, -0.03, 0.05, 0.25], "600 K": [-0.25, -0.13, 0.01, 0.23], "900 K": [-0.42, -0.24, -0.05, 0.21]}, "conductivity_mass_in_electron_masses": {"300 K": [0.57, 0.57, 0.59, 0.7], "600 K": [0.61, 0.61, 0.63, 0.73], "900 K": [0.67, 0.67, 0.68, 0.79]}, "seebeck_mass_in_electron_masses": {"300 K": [1.3, 1.3, 1.3, 1.4], "600 K": [1.3, 1.3, 1.3, 1.3], "900 K": [1.3, 1.3, 1.3, 1.3]}, "highest_power_factor_over_relaxation_time_1e10_W_per_m_K2_s": {"300 K": 11, "600 K": 29, "900 K": 46}, "doping_at_that_power_factor_per_cm3": {"300 K": 1e+20, "600 K": 3e+20, "900 K": 5e+20}, "seebeck_coefficient_at_that_power_factor_microvolt_per_K": {"300 K": -134, "600 K": -142, "900 K": -158}, "gap_of_these_bands_eV": 1.41}, "ground_state": {"method": "r²SCAN+rVV10", "program": "dft", "energy_above_hull_meV_per_atom": 0, "magnetic_order": "none"}, "notes_on_the_results": {"notes": ["The bands have a gap of 1.41 eV, against a gap of 1.51 eV without spin–orbit coupling.", "Within 0.3 eV of their bottom, the conduction bands have minima at M (3 valleys). Valleys with a barrier of under 15 meV between them count as one. Where two bands cross, the interpolation can make the crossing look like a valley.", "The sums count the calculated bands' states within 1.2 eV of the band edges, with BoltzTraP2's limit on the Fermi function's argument (fd._FD_XMAX) set to 60. For the second set, our script finds the mean squared velocity at each energy in bins of 0.005 meV, on up to eight randomly shifted k-meshes.", "BoltzTraP2 interpolated the bands from 464 k-points that symmetry leaves distinct, and misses further points near the edges by about 1 meV. The crystal's lattice planes lie up to 8.3 Å apart, so each k-point near a band edge was put on a line of 12 across the zone, at right angles to those planes. As a check, the sums were repeated with lines of half as many, and with a Fourier series that is smoother from one line to the next, each time with other random shifts. That changes the given tables of Seebeck coefficients and conductivities by 1% or less, with a coefficient's size taken as at least 86 μV/K and at most 500.", "The undoped values hang on the gap, and the coefficient above all on the assumption that electrons and holes have the same relaxation time. At 600 and 900 K they hold only for a perfect crystal, since a real one's defects can outnumber so few carriers. At 300 K so few carriers cross the gap that they aren't given."]}, "run_times": {"this_property": ["r²SCAN single point, 2 runs (5 atoms): 10 s (243 k-points) and 11 s (75 k-points) on 4 vCPUs (AMD EPYC).", "r²SCAN single point with band energies, 2 runs (5 atoms, 75 k-points): 8 s (bands at 11 k-points) and 12 s (bands at 64 k-points) on 4 vCPUs (AMD EPYC).", "r²SCAN+SOC single point with band energies, 3 runs (5 atoms, 75 k-points): from 7 s (bands at 41 k-points) to 13 s (bands at 125 k-points) on 16 vCPUs (AMD EPYC), summing to 29 s.", "r²SCAN+SOC single point with band energies, 2 runs (5 atoms, 75 k-points): 2.1 min (bands at 157 k-points) and 2.2 min (bands at 156 k-points) on 4 vCPUs (Intel Xeon).", "BoltzTraP2, band interpolation and Boltzmann transport, 3 runs (5 atoms, 8 bands): from 13 s to 15 s (both of those: 464 irreducible k-points) on 4 vCPUs (AMD EPYC), summing to 42 s.", "BoltzTraP2, band interpolation and search for valleys (5 atoms, 8 bands, 157 irreducible k-points): 2 s on 4 vCPUs (Intel Xeon).", "Together these used 31 vCPU-minutes."]}}